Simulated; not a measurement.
{"formula": "Cs2PaCl7", "space_group": "C2/c", "property": "orbital make-up of the electronic states", "method": {"name": "r²SCAN+rVV10, with Löwdin's projections of the states", "program": "our DFT code", "known_error": "In our tests on 61 crystals, our DFT code and VASP agreed within 0.05 eV on a centre and 1 point on a share nine times in ten, but another choice of orbitals often changes a share by 10 to 60% of itself, and typically moves a centre by 0.1 eV, or by 0.3 for an early metal's d and 0.7 for a metal's p."}, "notes": ["Our DFT code projects the states on free atoms' orbitals, made orthogonal by Löwdin's method, and our own script averages over energy, so counts and shares are approximate.", "A shell's centre is the mean energy of the middle 80% of its filled states, over all its element's atoms, and its marks are the means around their 10% and 90% points. Its count includes its share of the bonds, so a formally empty shell has one too.", "Energies are from the valence-band top, and states are counted down to −12 eV, or −17 for Cs 5p, Pa 6d and Cl 3p. A shell may have gaps between its marks, so its centre is a mean and needn't be a level. Weight in a distant band can pull a mark far out, and the centre too.", "In reality the 5f states of Pa are much changed by spin–orbit coupling and by correlation, which are left out, so their figures are only a rough guide.", "The shares of the highest filled and the lowest empty state are means over any states that are degenerate with them. Those within 0.3 eV can differ, since a flatter band nearby can outweigh that state.", "The rest of the states lies in shells that aren't named, such as most elements' outer s, or in no orbital, as between the atoms. Most metals' empty p shells aren't projected on, so their neighbours' counts and shares take in part of that weight.", "The empty d shell of Cs isn't projected on, so the other atoms' shares take in part of that weight.", "The d shell of Pa is wide enough to take in part of the neighbours' states, so its weight in the filled states can be too high.", "These states are calculated without spin–orbit coupling, which would split Cs 5p.", "The remaining notes are on the crystal's structure and ground state.", "Few compounds of Pa have been made, so a missing competing phase is likelier than usual.", "Where empty 5f levels set the gap, that in r²SCAN+rVV10 can be far narrower than a hybrid functional's, and we haven't tested it against measurement.", "With spin–orbit coupling a gap in r²SCAN+rVV10 is usually too narrow, so it needn't be nearer the real one than the gap without."], "caution": "The crystal's structure or ground state is in some doubt; see the notes after the results.", "structure": {"cell": {"a": 18.144, "b": 8.696, "c": 10.989, "beta": 134.39}, "sites": [["Cs", "8f", 0.1652, -0.0171, 0.2039], ["Pa", "4e", 0, 0.5672, 0.25], ["Cl", "4e", 0, 0.8856, 0.25], ["Cl", "8f", 0.0801, 0.3497, 0.0505], ["Cl", "8f", 0.1152, 0.3233, 0.4365], ["Cl", "8f", 0.1741, 0.3753, 0.8437]], "relaxed_in": "r²SCAN+rVV10", "starting_structure": "a calculated one from the Alexandria database"}, "values": {"filled_shells": {"Cs 5p": {"electrons_per_atom": 6.0, "centre_eV": -6.15, "lower_mark_eV": -6.3, "upper_mark_eV": -5.7}, "Pa 6d": {"electrons_per_atom": 2.5, "centre_eV": null, "lower_mark_eV": null, "upper_mark_eV": -2.1}, "Pa 5f": {"electrons_per_atom": 1.5, "centre_eV": -1.41, "lower_mark_eV": -2.2, "upper_mark_eV": -0.7}, "Cl 3p": {"electrons_per_atom": 5.4, "centre_eV": -1.46, "lower_mark_eV": -2.8, "upper_mark_eV": -0.3}}, "shares_within_0.3_eV_of_the_valence_band_top_percent": {"Cl 3p": 98, "Pa 5f": 1, "the rest": 1}, "shares_within_0.3_eV_of_the_conduction_band_bottom_percent": {"Pa 5f": 89, "Cl 3p": 9, "the rest": 2}, "shares_of_the_highest_filled_state_percent": {"Cl 3p": 98, "the rest": 1}, "shares_of_the_lowest_empty_state_percent": {"Pa 5f": 92, "Cl 3p": 6, "the rest": 2}}, "ground_state": {"method": "r²SCAN+rVV10", "program": "our DFT code", "energy_above_hull_meV_per_atom": 18, "magnetic_order": "none"}, "notes_on_the_results": {"notes": ["Part of Pa 6d lies far down, among the s bands, which pull its lower mark down to −13.8 eV, and can pull its centre too, which comes out at −4.92 eV, so neither is given as a value.", "The highest energy at which Cs 5p holds most of the states is −6.00 eV, and the next band begins 2.80 eV above that.", "The remaining notes are on the crystal's structure and ground state.", "The crystal's relaxation moved far from the starting structure."]}, "run_times": {"this_property": ["Our DFT code, r²SCAN+rVV10 single point with density of states (20 atoms, 4×4×4 k-mesh, 8×8×8 k-mesh for the density of states): 2.1 min on 16 vCPUs (Intel Xeon)."]}}